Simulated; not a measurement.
{"formula": "HgIn2SnBr4", "space_group": "C2/m", "property": "band gap", "method": {"name": "HSE06, without phonons or spin–orbit coupling, but for the values that name the coupling", "program": "dft", "known_error": "In our tests on 31 oxides and halides of Zn, Cd, Ga, In, Ge, Sn or Sb, HSE06's gap was nearly always narrower than the measured one, by 0.55 eV on average."}, "notes": ["The change that spin–orbit coupling makes to the gap is from HSE06 made self-consistent with it.", "Coordinates of k are in the reciprocal axes of the conventional cell."], "values": {"band_gap_eV": 1.22, "gap_type": "indirect", "valence_top_at": "Γ", "conduction_bottom_at": "zone-boundary point k = (0.5, 0.5, −0.5)", "least_direct_gap_eV": 1.68, "least_direct_gap_at": "zone-boundary point k = (1, 0, 0)", "band_gap_with_spin_orbit_eV": 1.16, "least_direct_gap_with_spin_orbit_eV": 1.64}, "structure": {"cell": {"a": 12.961, "b": 4.463, "c": 9.356, "beta": 112.76}, "sites": [["Hg", "2a", 0, 0, 0], ["In", "4i", 0.3219, 0, 0.81], ["Sn", "2d", 0, 0.5, 0.5], ["Br", "4i", 0.1268, 0, 0.4329], ["Br", "4i", 0.3409, 0, 0.174]], "relaxed_in": "r²SCAN+rVV10", "starting_structure": "a calculated one from the Alexandria database"}, "ground_state": {"method": "r²SCAN+rVV10", "program": "dft", "energy_above_hull_meV_per_atom": 31, "band_gap_eV": 1.07, "band_gap_with_spin_orbit_eV": 1.0, "magnetic_order": "none"}, "run_times": {"this_property": ["HSE06 single point with band energies, 2 runs (8 atoms): 6 s (20 k-points, bands at 2 k-points) and 12 s (81 k-points, bands at 5 k-points) on 16 vCPUs (AMD EPYC).", "HSE06+SOC single point with band energies (8 atoms, 20 k-points, bands at 2 k-points): 97 s on 16 vCPUs (Intel Xeon).", "Together these used 31 vCPU-minutes."]}}